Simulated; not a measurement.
{"series": "Guests making the same hops into vacancies of amorphous Zr₆₁Ni₃₉, in which only the guest changes", "guest": "Sb", "host": "amorphous Zr₆₁Ni₃₉", "what": "One Sb atom on a site of Ni or Zr, hopping into a vacancy of that site's element beside it. A real glass needn't diffuse by vacancies, which can close up, above all when it's warm.", "method": "Plane-wave PAW DFT in our DFT code, in neutral cells at the host's own lattice, with a Gaussian smearing of 0.1 eV and no vibrational terms. r²SCAN relaxed the atoms to about 0.025 eV/Å, and ran climbing-image elastic bands to 0.06, at the one k-point (¼, ¼, ¼) and without the program's default test that a top has only one unstable direction. Its energies are single points with a search for lower electronic states, on a shifted 2×2×2 mesh, with a smooth cutoff centred on 510 eV, and are extrapolated to no smearing. PBEsol and RPBE have the same structures, scaled to the host's volume in that functional, with no relaxation or search of their own, so a very low barrier can come out negative. They start from r²SCAN's state, or for a foreign guest from V to Ni afresh, with a moment on it.", "search": "The learned potential PET-MAD-S 1.6 tried 24 random vacancies, each with up to three of its nearest like atoms. 14 stayed open at both ends of a hop with a barrier, and each took its easiest such hop. r²SCAN ran 12 of them for the host's own atom, and these are among those that it confirmed. So they aren't a fair sample of all its sites, and probably favour that atom over a guest. A guest starts from that atom's band. The potential also relaxed three bowed paths for it, and r²SCAN ran the lowest that went another way, if that was about as low. Other neighbours' hops, and the vacancy's way back round the guest, weren't tried.", "definitions": "The substitution energy is that of exchanging a host atom for the guest, with both elements as reservoirs. It and the binding count from any lower state to which the host relaxed once its atom was put back (host_settled_by_eV). A vacancy's formation energy is against its own element too. The binding is positive where the guest makes the vacancy cheaper to form. The barrier is the path's top over its start. The activation over the host's own atom is the guest's barrier, less that atom's on the same hop and less the binding. An element's reference is its crystal, relaxed in each functional: rhombohedral Sb; face-centred cubic Ni (μB an atom: 0.7 in r²SCAN, 0.6 in PBEsol, 0.7 in RPBE); hexagonal close-packed Zr. A rate is (kT/h) exp(−barrier/kT), with that prefactor assumed, for a guest that is already at the start. It ignores the hop back, and so is no rate of diffusion. Neighbours lie within 0.45 Å of the sum of the two covalent radii. Charges and volumes are Bader's, and are null where the program warned of unstable basins at or beside the guest, and for Be, whose charges proved erratic. Moments are Hirshfeld's, and in a host that is otherwise no magnet a small one on the cell alone may be an artefact. atoms_near lists those within 3.6 Å of the guest, by their x, y and z from it in Å. band is at the one k-point, and gives each image's distance of the guest from its start in Å, and its energy in eV. Of the other bands, an unfinished one was usually stopped as too high, so its top is no saddle, and one to no well ends under 0.05 eV below its top. band's_warnings are the program's own codes. estimated_change_at_a_relaxed_volume_eV comes from the pressures and the bulk modulus, and isn't included in any value.", "lab_check": "This missed its check. In 14 cases in glasses of metals alone, changes between guests in the main method's mean activation over the host's own atom were set against those in measured activation energies of diffusion (Hahn et al., 1987; Dörner and Mehrer, 1991; Sharma et al., 1994; Faupel et al., 2003). They were off by a mean of 0.28 eV, or 99% of their measured size, and 3 of the 6 over 0.3 eV had the right sign. No barrier, binding, substitution energy or vacancy's energy was checked by itself.", "known_errors": "Sites differ, and one guest's barriers in one host scatter by a median 60% of their mean. A missed path leaves a barrier too high. Twice as many bowed paths from another seed moved 48 barriers by a mean of 0.000 eV (0.0% of their mean size). Going from the one k-point to the mesh moved 1309 barriers of voids and vacancies by a mean of 0.05 eV (5% of their mean size), and a 3×3×3 mesh then moved 16 voids' barriers by a mean of 0.02 eV (1% of their mean size). VASP's r²SCAN, on the same structures, differed from 23 barriers by a mean of 0.005 eV (0.5% of their mean size). The test of a top's order left 13 voids' barriers unchanged, 12 of them in metallic glasses. Three more, in trial cells of nitrides, gave no comparison, as the repeat found a lower start. No larger cell was tried.", "the_host": {"cells": "3 periodic cells with no surface, chosen from four or five for a low energy and no strong Bragg peak, though so small a cell can be partly ordered or demixed. Learned potentials quenched them from the melt (NEP89, under 1 GPa, at about 1 and 2 K/ps). The learned PET-MAD-S 1.6 annealed each briefly and kept whichever of 530 or more local disturbances, swaps of unlike atoms among them, lowered it, and r²SCAN relaxed it to about zero stress. Such a glass can still settle further, and a deposited film can be more porous, less pure or crystalline.", "atoms_in_a_cell": {"Ni": 39, "Zr": 61}, "in_r²SCAN_without_spin": {"density_g_cm3": 7.21, "one_cell's_rough_bulk_modulus_GPa": 120, "states_at_the_Fermi_level_per_eV_and_atom": 0.94}}, "over_the_hops": {"on_Ni_sites": {"substitution_energy_eV": {"count": 2, "mean": {"r²SCAN": -0.6, "PBEsol": -0.43, "RPBE": -0.29}, "r²SCAN's_range": [-0.73, -0.48], "r²SCAN's_standard_error": 0.12, "methods'_agreement_beyond_0.05_eV": {"on_each_member's_sign": {"agree": 2, "disagree": 0}, "on_each_pair's_order": {"agree": 1, "disagree": 0}}}, "binding_to_the_vacancy_eV": {"count": 2, "mean": {"r²SCAN": 0.11, "PBEsol": 0.06, "RPBE": 0.14}, "r²SCAN's_range": [0.0, 0.22], "r²SCAN's_standard_error": 0.11, "methods'_agreement_beyond_0.05_eV": {"on_each_member's_sign": {"agree": 1, "disagree": 0, "too_close_to_tell": 1}, "on_each_pair's_order": {"agree": 1, "disagree": 0}}}, "barrier_eV": {"count": 2, "mean": {"r²SCAN": 0.22, "PBEsol": 0.11, "RPBE": 0.14}, "r²SCAN's_range": [0.2, 0.24], "r²SCAN's_standard_error": 0.02, "methods'_agreement_beyond_0.05_eV": {"on_each_member's_sign": {"agree": 2, "disagree": 0}, "on_each_pair's_order": {"agree": 0, "disagree": 0, "too_close_to_tell": 1}}}, "activation_over_the_host's_own_atom_eV": {"count": 2, "mean": {"r²SCAN": -0.17, "PBEsol": -0.21, "RPBE": -0.19}, "r²SCAN's_range": [-0.22, -0.13], "r²SCAN's_standard_error": 0.04, "methods'_agreement_beyond_0.05_eV": {"on_each_member's_sign": {"agree": 2, "disagree": 0}, "on_each_pair's_order": {"agree": 1, "disagree": 0}}}}, "on_Zr_sites": {"substitution_energy_eV": {"count": 2, "mean": {"r²SCAN": -0.87, "PBEsol": -0.77, "RPBE": -0.6}, "r²SCAN's_range": [-1.14, -0.6], "r²SCAN's_standard_error": 0.27, "methods'_agreement_beyond_0.05_eV": {"on_each_member's_sign": {"agree": 2, "disagree": 0}, "on_each_pair's_order": {"agree": 1, "disagree": 0}}}, "binding_to_the_vacancy_eV": {"count": 1, "mean": {"PBEsol": 0.23, "RPBE": 0.26}, "methods'_agreement_beyond_0.05_eV": {"on_each_member's_sign": {"agree": 1, "disagree": 0}}}, "barrier_eV": {"count": 1, "mean": {"r²SCAN": 0.6, "PBEsol": 0.63, "RPBE": 0.5}, "methods'_agreement_beyond_0.05_eV": {"on_each_member's_sign": {"agree": 1, "disagree": 0}}}, "activation_over_the_host's_own_atom_eV": {"count": 1, "mean": {"r²SCAN": 0.12, "PBEsol": 0.21, "RPBE": 0.02}, "methods'_agreement_beyond_0.05_eV": {"on_each_member's_sign": {"agree": 0, "disagree": 0, "too_close_to_tell": 1}}}}}, "hops": [{"hop": 1, "cell": 1, "between_sites_of": "Zr", "barrier_eV": {"r²SCAN": 0.6, "PBEsol": 0.63, "RPBE": 0.5}, "end_over_start_eV": {"r²SCAN": -0.22, "PBEsol": -0.19, "RPBE": -0.12}, "substitution_energy_eV": {"r²SCAN": -1.14, "PBEsol": -1.09, "RPBE": -0.86}, "binding_to_the_vacancy_eV": {"PBEsol": 0.23, "RPBE": 0.26}, "activation_over_the_host's_own_atom_eV": {"r²SCAN": 0.12, "PBEsol": 0.21, "RPBE": 0.02}, "barrier_of_the_host's_own_atom_eV": {"r²SCAN": 0.14, "PBEsol": 0.19, "RPBE": 0.21}, "vacancy's_formation_energy_with_no_guest_eV": {"r²SCAN": 3.42, "PBEsol": 3.39, "RPBE": 3.04}, "log10_of_the_hop's_rate_per_s": {"100 °C": {"r²SCAN": 4.8, "PBEsol": 4.4, "RPBE": 6.2, "spread": 1.8}, "400 °C": {"r²SCAN": 8.6, "PBEsol": 8.4, "RPBE": 9.4, "spread": 1.0}}, "in_r²SCAN": {"with_no_vacancy": {"distance_from_the_site_Å": 0.2, "neighbours": {"Ni": {"count": 3, "shortest_Å": 2.56, "mean_Å": 2.65}, "Zr": {"count": 9, "shortest_Å": 3.03, "mean_Å": 3.19}}, "charge_e": null, "moment_μB": 0.0}, "at_the_start": {"neighbours": {"Ni": {"count": 3, "shortest_Å": 2.62, "mean_Å": 2.69}, "Zr": {"count": 8, "shortest_Å": 3.03, "mean_Å": 3.17}}, "charge_e": null, "moment_μB": 0.0, "atoms_near": "Ni 0.18 -2.59 0.35; Ni -0.76 0.47 2.53; Ni 2.34 -1.43 0.27; Zr -0.42 2.26 -1.98; Zr 0.10 2.77 1.24; Zr -2.09 -1.69 1.44; Ni 0.96 0.27 -2.95; Zr 2.80 0.69 -1.25; Zr -2.34 -1.70 -1.42; Zr 2.57 0.67 1.87; Zr 1.03 -2.19 -2.19; Zr 0.74 -1.61 2.83"}, "at_the_top": {"neighbours": {"Ni": {"count": 2, "shortest_Å": 2.53, "mean_Å": 2.65}, "Zr": {"count": 4, "shortest_Å": 2.89, "mean_Å": 2.93}}, "charge_e": -0.78, "volume_Å³": 30.5, "moment_μB": 0.0, "atoms_near": "Ni 0.48 -0.04 2.49; Ni -1.42 0.48 -2.33; Zr -1.10 -2.31 -1.34; Zr 1.09 1.81 -1.98; Zr -0.58 -2.47 1.55; Zr 1.35 2.34 1.26; Ni 1.70 -2.64 0.35"}, "moving_most_across_the_top": "the guest", "at_the_end": {"neighbours": {"Ni": {"count": 4, "shortest_Å": 2.65, "mean_Å": 2.71}, "Zr": {"count": 7, "shortest_Å": 3.15, "mean_Å": 3.28}}, "charge_e": -0.74, "volume_Å³": 28.7, "moment_μB": 0.0}, "jump_Å": 2.72, "neighbours_left_behind": 6, "other_atoms_that_moved_over_1_Å": [], "band": [[0.0, 0.0], [0.1, 0.04], [0.1, 0.16], [0.7, 0.45], [1.4, 0.68], [2.2, 0.21], [2.7, -0.16]], "moved_with_spin": false, "rise_in_the_cell's_pressure_from_start_to_top_GPa": 0.22, "estimated_change_at_a_relaxed_volume_eV": {"barrier": 0.01}}}, {"hop": 2, "cell": 1, "between_sites_of": "Ni", "doubts": ["Some of these results are doubtful; see the notes after them."], "barrier_eV": {"r²SCAN": 0.2, "PBEsol": 0.1, "RPBE": 0.1}, "end_over_start_eV": {"r²SCAN": -0.35, "PBEsol": -0.37, "RPBE": -0.33}, "substitution_energy_eV": {"r²SCAN": -0.48, "PBEsol": -0.2, "RPBE": -0.08}, "binding_to_the_vacancy_eV": {"r²SCAN": 0.22, "PBEsol": 0.19, "RPBE": 0.26}, "activation_over_the_host's_own_atom_eV": {"r²SCAN": -0.22, "PBEsol": -0.27, "RPBE": -0.28}, "barrier_of_the_host's_own_atom_eV": {"r²SCAN": 0.19, "PBEsol": 0.18, "RPBE": 0.12}, "vacancy's_formation_energy_with_no_guest_eV": {"r²SCAN": 1.57, "PBEsol": 1.57, "RPBE": 1.56}, "log10_of_the_hop's_rate_per_s": {"100 °C": {"r²SCAN": 10.2, "PBEsol": 11.5, "RPBE": 11.6, "spread": 1.4}, "400 °C": {"r²SCAN": 11.7, "PBEsol": 12.4, "RPBE": 12.4, "spread": 0.7}}, "in_r²SCAN": {"with_no_vacancy": {"distance_from_the_site_Å": 0.1, "neighbours": {"Ni": {"count": 3, "shortest_Å": 2.51, "mean_Å": 2.55}, "Zr": {"count": 8, "shortest_Å": 2.83, "mean_Å": 3.07}}, "charge_e": -1.07, "volume_Å³": 25.1, "moment_μB": 0.0}, "at_the_start": {"neighbours": {"Ni": {"count": 2, "shortest_Å": 2.55, "mean_Å": 2.55}, "Zr": {"count": 8, "shortest_Å": 2.86, "mean_Å": 3.06}}, "charge_e": -1.25, "volume_Å³": 27.4, "moment_μB": 0.0, "atoms_near": "Ni -1.73 0.61 1.77; Ni -0.62 1.62 -1.87; Zr -0.24 -2.75 -0.75; Zr -0.36 2.73 0.94; Zr 2.21 -1.70 0.86; Zr -2.85 -0.98 0.02; Zr 1.65 -0.39 -2.53; Zr 2.63 1.69 -0.01; Zr -0.57 -1.59 2.75; Zr -1.76 -0.43 -2.83"}, "at_the_top": {"neighbours": {"Ni": {"count": 1, "shortest_Å": 2.52, "mean_Å": 2.52}, "Zr": {"count": 8, "shortest_Å": 2.78, "mean_Å": 3.05}}, "charge_e": -1.31, "volume_Å³": 28.2, "moment_μB": 0.0, "atoms_near": "Ni -2.10 0.60 1.25; Zr 1.88 -2.02 0.35; Zr -0.90 2.67 -0.01; Zr 2.27 1.71 -0.80; Zr -1.03 -1.83 2.17; Zr -2.83 -0.79 -0.77; Zr -0.52 -2.74 -1.34; Zr 0.76 -0.32 -3.05; Ni -1.24 1.41 -2.57; Zr -0.28 1.06 3.39"}, "moving_most_across_the_top": "the guest", "at_the_end": {"neighbours": {"Ni": {"count": 2, "shortest_Å": 2.48, "mean_Å": 2.65}, "Zr": {"count": 8, "shortest_Å": 2.81, "mean_Å": 3.0}}, "charge_e": null, "moment_μB": 0.0}, "jump_Å": 2.28, "neighbours_left_behind": 4, "other_atoms_that_moved_over_1_Å": ["Zr 1.4", "Ni 1.1"], "band": [[0.0, 0.0], [0.1, 0.04], [0.2, 0.14], [0.6, 0.27], [0.9], [1.2, 0.29], [1.7, 0.09], [2.1, -0.14], [2.3, -0.23]], "moved_with_spin": false, "rise_in_the_cell's_pressure_from_start_to_top_GPa": -0.17, "estimated_change_at_a_relaxed_volume_eV": {"barrier": 0.01}}, "notes_on_the_results": {"doubts": ["At the start, a host atom lies over 1 Å from its place in the hop of the host's own atom."]}}, {"hop": 3, "cell": 2, "between_sites_of": "Ni", "doubts": ["At the start, the guest lies over 1 Å from its place in the hop of the host's own atom.", "Some of these results are doubtful; see the notes after them."], "barrier_eV": {"r²SCAN": 0.24, "PBEsol": 0.12, "RPBE": 0.19}, "end_over_start_eV": {"r²SCAN": 0.14, "PBEsol": 0.08, "RPBE": 0.13}, "substitution_energy_eV": {"r²SCAN": -0.73, "PBEsol": -0.65, "RPBE": -0.5}, "binding_to_the_vacancy_eV": {"r²SCAN": 0.0, "PBEsol": -0.07, "RPBE": 0.01}, "activation_over_the_host's_own_atom_eV": {"r²SCAN": -0.13, "PBEsol": -0.15, "RPBE": -0.1}, "barrier_of_the_host's_own_atom_eV": {"r²SCAN": 0.38, "RPBE": 0.27}, "vacancy's_formation_energy_with_no_guest_eV": {"r²SCAN": 1.36, "PBEsol": 1.5, "RPBE": 1.47}, "log10_of_the_hop's_rate_per_s": {"100 °C": {"r²SCAN": 9.6, "PBEsol": 11.3, "RPBE": 10.3, "spread": 1.7}, "400 °C": {"r²SCAN": 11.3, "PBEsol": 12.3, "RPBE": 11.7, "spread": 1.0}}, "in_r²SCAN": {"with_no_vacancy": {"distance_from_the_site_Å": 0.1, "neighbours": {"Ni": {"count": 2, "shortest_Å": 2.62, "mean_Å": 2.81}, "Zr": {"count": 8, "shortest_Å": 2.87, "mean_Å": 2.96}}, "charge_e": -1.41, "volume_Å³": 26.6, "moment_μB": 0.0}, "at_the_start": {"neighbours": {"Zr": {"count": 8, "shortest_Å": 2.83, "mean_Å": 3.0}}, "charge_e": null, "moment_μB": 0.0, "atoms_near": "Zr 1.32 -1.52 1.99; Zr -1.08 0.10 -2.61; Zr -2.76 0.19 0.93; Zr 2.14 -1.48 -1.46; Zr -1.10 2.70 -0.62; Zr 2.28 1.49 1.40; Zr 1.70 1.59 -2.03; Zr -0.59 1.07 3.07"}, "at_the_top": {"neighbours": {"Zr": {"count": 8, "shortest_Å": 2.85, "mean_Å": 3.05}}, "charge_e": null, "moment_μB": 0.0}, "moving_most_across_the_top": "Ni, 5.9 Å from the guest", "at_the_end": {"neighbours": {"Zr": {"count": 8, "shortest_Å": 2.85, "mean_Å": 2.99}}, "charge_e": null, "moment_μB": 0.0}, "jump_Å": 1.6, "neighbours_left_behind": 4, "other_atoms_that_moved_over_1_Å": [], "band": [[0.0, 0.0], [0.1, 0.02], [0.3, 0.06], [0.6, 0.15], [1.1, 0.19], [1.3, 0.19], [1.4, 0.18], [1.6, 0.14]], "band's_warnings": ["neb_end_point"], "moved_with_spin": false, "rise_in_the_cell's_pressure_from_start_to_top_GPa": -0.27, "estimated_change_at_a_relaxed_volume_eV": {"barrier": 0.02}}, "notes_on_the_results": {"doubts": ["The end lies under 0.05 eV below the top, on the band or in the single points, so the guest may fall straight back."]}}, {"hop": 4, "cell": 3, "between_sites_of": "Zr", "no_barrier": "Beside this guest, a host atom (Ni) moved into the vacancy, so the guest doesn't make this hop.", "no_binding": "The vacancy didn't stay open beside this guest.", "substitution_energy_eV": {"r²SCAN": -0.6, "PBEsol": -0.45}, "barrier_of_the_host's_own_atom_eV": {"r²SCAN": 0.6, "PBEsol": 0.61, "RPBE": 0.62}, "in_r²SCAN": {"with_no_vacancy": {"distance_from_the_site_Å": 0.1, "neighbours": {"Ni": {"count": 5, "shortest_Å": 2.56, "mean_Å": 2.66}, "Zr": {"count": 8, "shortest_Å": 3.11, "mean_Å": 3.26}}, "charge_e": null, "moment_μB": 0.0}, "at_the_start": {"neighbours": {"Ni": {"count": 6, "shortest_Å": 2.57, "mean_Å": 2.66}, "Zr": {"count": 8, "shortest_Å": 3.08, "mean_Å": 3.28}}, "charge_e": null, "moment_μB": 0.0, "atoms_near": "Ni 0.18 2.52 -0.46; Ni 0.39 -2.54 0.03; Ni -2.60 -0.10 -0.18; Ni -1.28 0.25 2.27; Ni 1.67 1.00 -1.87; Ni 0.60 2.03 1.98; Zr 2.78 -1.21 -0.51; Zr 1.43 -1.47 2.38; Zr -1.45 1.62 -2.27; Zr 2.71 1.85 0.34; Zr -1.92 -2.12 1.65; Zr -1.64 -2.36 -1.69; Zr -1.98 2.53 1.03; Zr 0.37 -0.67 -3.46"}}}], "run_times": ["r²SCAN relaxations and elastic bands in our DFT code, for a hop into a vacancy, 8 runs (99 atoms): 30 to 60 s each on one H200.", "searches for lower electronic states, and single points in r²SCAN, PBEsol and RPBE, in our DFT code, 13 runs (99 to 100 atoms): 44 to 157 s each on one H200.", "a search for paths on the learned potential PET-MAD-S 1.6, 4 runs (99 atoms): 322 to 445 s each on 4 vCPUs (Intel Xeon).", "r²SCAN relaxations in our DFT code, of a guest on the host's site, 4 runs (100 atoms): 15 to 22 s each on one H200.", "r²SCAN relaxation of an element's crystal in our DFT code, 3 runs (1 to 2 atoms): 7 to 18 s each on 8 vCPUs (AMD EPYC).", "PBEsol relaxation of an element's crystal in our DFT code, 3 runs (1 to 2 atoms): 7 to 12 s each on 8 vCPUs (AMD EPYC).", "RPBE relaxation of an element's crystal in our DFT code, 3 runs (1 to 2 atoms): 8 to 16 s each on 8 vCPUs (AMD EPYC).", "searches for lower electronic states, and single points in r²SCAN, PBEsol and RPBE, in our DFT code, 2 runs (100 atoms): 48 to 51 s each on one H100."]}